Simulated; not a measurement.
{"material": "amorphous SiO₂/largely crystalline HfO₂ with an oxide layer of 75% W and 25% Rb", "family": "dipole layers between amorphous silica and largely crystalline hafnia", "design": {"dopant": "W", "codopant": "Rb", "share": 25}, "added_cations_1e14_per_cm2": {"Rb": 1.81, "W": 5.44}, "method": "Learned potentials made this structure. NEP89 quenched the two films, and PET-MAD relaxed them, and then, with every mass set to 25 u, melted the middle of the stack at 5000 K, held it at 3200 K for 4.5 ps, cooled it to 1400 K in 9 ps and then to 100 K, and relaxed it. r²SCAN at 500 eV (PAW, Γ point, dipole correction) then relaxed it for up to 12 steps, towards 0.12 eV/Å. Atoms tagged 0 stayed where the potentials put them, and those tagged 2 moved as one body. The undoped stacks' and crystalline oxides' values were calculated beforehand in the DFT code, with the same PAW files. A threshold shift is the vacuum step of a blank, which is the same stack with a layer of HfO₂, less this stack's.", "check_against_measurements": "This method missed its check: for six elements, differences between mean shifts were 0.32 V off, where 0.25 was allowed and predicting no change gives 0.44. That supports a large change's direction, and not its size. The other quantities are unchecked. No measured shift was compared for Rb. No measured shift was compared for W.", "limits": "There is no silicon channel, gate metal or fixed charge, and the layer was put at the interface by hand. The potentials have no explicit long-range electrostatics. PET-MAD's energies favour large dipoles more than r²SCAN's do, so it probably exaggerates differences between layers. The slab's free faces can set its gap. The melt's height is fixed by an assumed volume for each oxide, which the added thickness mostly repeats.", "note": "This is one small glass. Its step scatters from glass to glass by 0.6 to 1.2 V, depending on the layer, so only the mean of many is a prediction. A state's shares are as the DFT code divides it among the atoms, and another division would give other shares.", "zero_of_the_shifts": "The blank only adds HfO₂ to HfO₂, which should shift nothing, yet its vacuum step lies 0.26 ± 0.05 V from that of the stack with no layer, for an unknown cause. So the zero of these shifts is unsure by about that much, and those from the blank were mostly more negative than the measured ones.", "threshold_shift_of_all_cells_V": {"mean": -0.943, "standard_error": 0.091, "cells": 125, "mean_from_the_stack_with_no_layer": -0.665}, "r2SCAN": {"vacuum_step_hafnia_less_silica_eV": -0.586, "slab_gap_eV": 3.088, "highest_filled_state_shares": {"Si": 0.0, "O": 0.94, "Hf": 0.06, "W": 0.0, "Rb": 0.0}, "lowest_empty_state_shares": {"Si": 0.01, "O": 0.38, "Hf": 0.04, "W": 0.57, "Rb": 0.0}, "threshold_shift_V": -0.574, "largest_force_left_eV_per_angstrom": 0.083, "dopants": {"Rb": {"effective_coordination_number": 5.68, "oxygen_bond_angstrom": 2.884, "share_of_its_oxygens_on_Si": 0.42, "share_of_its_oxygens_on_Hf": 0.08}, "W": {"effective_coordination_number": 4.15, "oxygen_bond_angstrom": 1.812, "share_of_its_oxygens_on_Si": 0.16, "share_of_its_oxygens_on_Hf": 0.4}}, "Si_O_Si_bridges": 46, "oxygens_on_one_Si": 4, "O_O_bonds": 0}, "structure_from_the_learned_potentials": {"cell_angstrom": [10.5, 10.5, 31.0], "elements": "Si Si O O Si O Si O Si Si O O O O O O Si O O Si O O Si O O O O O Si O O O O Si O O Si Si O O Si O Si Si O O Si Si O O O O O O Si O O O O O O O Si O O Si O Si Si O O Si O O O O O O Hf O Hf O O O Hf O O O O O O O Hf O O Hf O O O Hf O Hf Hf Hf Hf O Hf O Hf Hf O Hf O O O O O Hf O O Hf Hf O O Hf Hf O O O O O O O O O Hf Hf O O O Hf O Hf Hf O O W Rb O O O O O O O O O O Rb O O O W O O W O O W W W", "tags": "010100001110000111011110010011111110011000011100010101100011100111101110222111122111211111221222111121221221211221212112212121111211122211211112111111111111111111111111111", "positions_angstrom": [[4.026, 0.804, 6.361], [9.242, 5.189, 13.15], [7.85, 9.579, 5.515], [7.512, 6.495, 10.37], [6.425, 9.243, 6.272], [7.815, 1.216, 8.728], [9.622, 6.257, 6.19], [5.628, 2.714, 9.008], [5.153, 8.363, 11.016], [1.444, 1.602, 11.298], [3.796, 9.133, 11.218], [0.784, 2.546, 5.67], [5.471, 4.987, 5.721], [0.204, 5.222, 5.489], [9.85, 6.064, 7.809], [5.552, 7.111, 12.036], [7.088, 2.38, 9.672], [1.924, 9.658, 9.477], [6.724, 6.075, 7.782], [6.278, 6.415, 9.296], [0.167, 4.236, 9.915], [4.065, 3.223, 10.705], [9.671, 3.329, 10.786], [9.876, 7.841, 5.843], [8.093, 5.905, 5.68], [6.16, 9.53, 11.436], [2.8, 4.302, 5.609], [1.184, 4.244, 7.682], [7.153, 6.733, 11.961], [6.582, 2.457, 11.237], [0.767, 6.564, 9.754], [2.141, 1.727, 9.807], [5.625, 1.44, 16.497], [4.648, 3.918, 9.344], [5.371, 5.231, 9.903], [3.598, 0.368, 7.894], [8.024, 10.09, 8.638], [0.385, 7.217, 11.221], [4.531, 3.434, 13.141], [4.524, 2.376, 6.205], [1.084, 0.961, 5.973], [5.212, 10.276, 5.888], [9.383, 9.387, 6.084], [8.567, 9.237, 11.567], [9.46, 3.822, 12.32], [1.646, 0.07, 11.858], [1.238, 4.073, 6.07], [2.177, 0.593, 8.683], [4.113, 4.438, 7.862], [5.182, 1.068, 12.572], [6.049, 7.687, 5.874], [5.382, 7.766, 9.522], [2.629, 0.649, 5.492], [8.175, 9.391, 10.027], [5.063, 2.574, 11.89], [6.734, 9.429, 7.875], [9.28, 9.691, 7.69], [1.032, 0.646, 7.561], [8.35, 3.385, 9.832], [10.358, 1.866, 10.993], [10.082, 8.663, 11.325], [10.432, 10.447, 5.391], [4.257, 4.004, 6.304], [7.984, 8.014, 12.462], [3.049, 8.551, 15.1], [2.222, 9.293, 11.028], [8.101, 0.082, 12.405], [0.467, 5.274, 8.702], [6.426, 0.0, 12.717], [8.239, 6.289, 17.233], [1.809, 7.85, 11.68], [6.55, 6.152, 6.187], [5.56, 9.823, 24.797], [8.026, 8.404, 23.454], [3.01, 9.946, 24.91], [1.308, 1.226, 19.213], [1.805, 4.834, 19.316], [0.249, 1.262, 22.874], [2.774, 2.95, 19.377], [0.033, 9.974, 24.953], [9.862, 1.4, 24.6], [4.23, 10.043, 21.07], [0.232, 8.282, 22.861], [4.255, 6.351, 20.48], [9.629, 4.737, 24.467], [6.821, 1.222, 19.341], [9.398, 1.565, 18.809], [1.442, 6.603, 21.131], [6.683, 3.009, 21.052], [0.312, 4.796, 22.797], [3.121, 6.604, 24.838], [8.05, 4.552, 23.283], [5.358, 1.352, 20.786], [0.625, 3.063, 24.746], [8.494, 6.429, 24.928], [6.781, 10.008, 23.227], [0.261, 0.572, 16.472], [4.097, 3.168, 15.618], [5.496, 4.98, 22.852], [2.675, 6.717, 19.269], [5.589, 1.347, 22.991], [5.331, 8.242, 20.703], [4.265, 8.286, 24.348], [1.955, 3.059, 23.221], [7.893, 9.92, 19.311], [2.778, 8.313, 22.934], [1.666, 10.009, 23.304], [9.226, 8.295, 19.13], [4.317, 1.1, 24.601], [10.489, 1.357, 20.773], [1.458, 8.355, 19.277], [9.687, 8.079, 24.505], [0.434, 6.489, 24.809], [5.487, 8.274, 22.753], [2.855, 4.851, 22.993], [9.428, 3.106, 20.848], [5.842, 1.79, 25.609], [5.495, 4.733, 20.858], [9.375, 10.173, 20.778], [8.712, 3.009, 25.309], [6.991, 6.378, 23.41], [0.186, 4.8, 20.644], [8.1, 0.919, 23.879], [1.486, 2.967, 21.125], [4.384, 4.987, 24.502], [8.028, 6.58, 19.396], [9.457, 6.455, 20.849], [3.93, 1.263, 19.283], [3.984, 8.462, 19.159], [3.541, 3.064, 24.671], [1.41, 10.079, 21.221], [6.802, 6.606, 21.283], [7.136, 3.221, 17.43], [5.613, 6.816, 24.784], [2.795, 1.195, 23.079], [1.748, 6.513, 23.24], [7.871, 3.064, 19.374], [6.72, 9.992, 21.179], [6.073, 4.342, 25.288], [4.156, 3.177, 20.93], [2.788, 10.068, 19.598], [6.724, 8.225, 19.243], [0.04, 8.313, 20.67], [6.902, 2.857, 24.369], [2.732, 9.978, 17.467], [9.406, 5.19, 14.774], [3.651, 8.63, 16.726], [0.576, 9.547, 14.324], [2.099, 2.589, 12.351], [9.866, 3.272, 16.673], [5.359, 9.098, 16.546], [4.427, 3.896, 18.378], [7.748, 10.032, 17.278], [3.25, 6.903, 17.303], [7.648, 5.535, 12.897], [2.347, 1.272, 14.679], [10.24, 6.25, 12.362], [5.734, 5.125, 16.205], [3.975, 6.097, 14.219], [6.238, 9.89, 14.206], [6.859, 4.905, 19.374], [0.472, 6.066, 16.918], [2.884, 2.824, 14.151], [1.77, 4.068, 14.587], [9.44, 4.73, 18.811], [6.74, 0.195, 15.91], [7.958, 1.136, 15.153], [1.905, 2.749, 17.441], [5.408, 3.579, 16.872], [0.304, 1.917, 17.501], [9.542, 5.185, 16.706]]}, "structure_after_r2SCAN": {"cell_angstrom": [10.5, 10.5, 31.0], "elements": "Si Si O O Si O Si O Si Si O O O O O O Si O O Si O O Si O O O O O Si O O O O Si O O Si Si O O Si O Si Si O O Si Si O O O O O O Si O O O O O O O Si O O Si O Si Si O O Si O O O O O O Hf O Hf O O O Hf O O O O O O O Hf O O Hf O O O Hf O Hf Hf Hf Hf O Hf O Hf Hf O Hf O O O O O Hf O O Hf Hf O O Hf Hf O O O O O O O O O Hf Hf O O O Hf O Hf Hf O O W Rb O O O O O O O O O O Rb O O O W O O W O O W W W", "tags": "010100001110000111011110010011111110011000011100010101100011100111101110222111122111211111221222111121221221211221212112212121111211122211211112111111111111111111111111111", "positions_angstrom": [[4.026, 0.804, 6.361], [9.228, 5.229, 13.055], [7.85, 9.579, 5.515], [7.503, 6.571, 10.334], [6.425, 9.243, 6.272], [7.815, 1.216, 8.728], [9.622, 6.257, 6.19], [5.628, 2.714, 9.008], [5.145, 8.415, 10.974], [1.44, 1.629, 11.272], [3.8, 9.192, 11.218], [0.784, 2.546, 5.67], [5.471, 4.987, 5.721], [0.204, 5.222, 5.489], [9.85, 6.064, 7.809], [5.56, 7.189, 12.012], [7.096, 2.402, 9.659], [1.923, 9.661, 9.474], [6.724, 6.075, 7.782], [6.262, 6.449, 9.282], [0.173, 4.261, 9.926], [4.059, 3.257, 10.685], [9.668, 3.334, 10.763], [9.876, 7.841, 5.843], [8.093, 5.905, 5.68], [6.169, 9.587, 11.332], [2.8, 4.302, 5.609], [1.184, 4.244, 7.682], [7.156, 6.802, 11.928], [6.604, 2.54, 11.228], [0.834, 6.578, 9.705], [2.146, 1.74, 9.786], [5.726, 1.767, 16.17], [4.661, 3.935, 9.335], [5.388, 5.243, 9.895], [3.598, 0.368, 7.894], [8.024, 10.09, 8.638], [0.42, 7.238, 11.157], [4.543, 3.475, 13.117], [4.524, 2.376, 6.205], [1.084, 0.961, 5.973], [5.212, 10.276, 5.888], [9.383, 9.387, 6.084], [8.62, 9.26, 11.517], [9.438, 3.825, 12.291], [1.65, 0.105, 11.847], [1.238, 4.073, 6.07], [2.177, 0.593, 8.683], [4.113, 4.438, 7.862], [5.19, 1.101, 12.479], [6.049, 7.687, 5.874], [5.33, 7.779, 9.488], [2.629, 0.649, 5.492], [8.2, 9.324, 9.982], [5.069, 2.623, 11.86], [6.734, 9.429, 7.875], [9.28, 9.691, 7.69], [1.032, 0.646, 7.561], [8.368, 3.399, 9.78], [10.354, 1.871, 10.956], [10.133, 8.692, 11.281], [10.432, 10.447, 5.391], [4.257, 4.004, 6.304], [8.007, 8.071, 12.436], [3.321, 8.852, 14.85], [2.226, 9.322, 11.031], [8.138, 0.148, 12.257], [0.467, 5.274, 8.702], [6.472, 0.073, 12.587], [8.327, 6.541, 17.058], [1.834, 7.862, 11.665], [6.55, 6.152, 6.187], [5.616, 10.126, 24.537], [8.082, 8.706, 23.195], [3.066, 10.249, 24.65], [1.366, 1.496, 18.971], [1.894, 5.14, 19.068], [0.319, 1.566, 22.624], [2.84, 3.255, 19.105], [0.089, 10.277, 24.693], [9.918, 1.703, 24.34], [4.274, 10.353, 20.801], [0.284, 8.562, 22.598], [4.34, 6.657, 20.2], [9.685, 5.04, 24.208], [6.86, 1.52, 19.101], [9.44, 1.793, 18.615], [1.515, 6.908, 20.864], [6.733, 3.299, 20.82], [0.372, 5.1, 22.53], [3.177, 6.907, 24.578], [8.106, 4.855, 23.024], [5.398, 1.658, 20.534], [0.681, 3.366, 24.487], [8.55, 6.732, 24.668], [6.837, 10.311, 22.967], [0.273, 0.77, 16.297], [3.986, 3.391, 15.57], [5.549, 5.288, 22.581], [2.752, 7.007, 18.999], [5.645, 1.65, 22.732], [5.39, 8.561, 20.445], [4.321, 8.589, 24.089], [2.011, 3.362, 22.961], [7.983, 10.261, 19.096], [2.834, 8.616, 22.674], [1.722, 10.312, 23.044], [9.294, 8.626, 18.888], [4.373, 1.403, 24.341], [10.562, 1.636, 20.539], [1.527, 8.643, 19.0], [9.743, 8.382, 24.245], [0.49, 6.792, 24.549], [5.53, 8.591, 22.494], [2.911, 5.154, 22.734], [9.499, 3.384, 20.636], [5.898, 2.093, 25.349], [5.559, 5.025, 20.594], [9.438, 10.46, 20.579], [8.768, 3.312, 25.049], [7.047, 6.681, 23.151], [0.27, 5.072, 20.388], [8.156, 1.222, 23.62], [1.558, 3.258, 20.854], [4.44, 5.29, 24.243], [8.053, 6.95, 19.158], [9.542, 6.724, 20.525], [3.988, 1.572, 19.006], [4.052, 8.77, 18.888], [3.597, 3.367, 24.412], [1.474, 10.359, 20.961], [6.867, 6.953, 21.027], [7.193, 3.507, 17.247], [5.669, 7.119, 24.525], [2.851, 1.498, 22.82], [1.804, 6.816, 22.98], [7.942, 3.339, 19.164], [6.771, 10.298, 20.924], [6.129, 4.645, 25.029], [4.213, 3.48, 20.678], [2.843, 10.374, 19.322], [6.789, 8.567, 18.986], [0.124, 8.602, 20.409], [6.958, 3.16, 24.11], [2.795, 10.251, 17.188], [9.411, 5.339, 14.657], [3.803, 8.931, 16.517], [0.661, 9.552, 14.352], [2.1, 2.649, 12.282], [9.843, 3.431, 16.397], [5.504, 9.45, 16.468], [4.537, 4.232, 18.158], [7.908, 10.381, 17.042], [3.356, 7.192, 17.04], [7.638, 5.569, 12.81], [2.32, 1.406, 14.633], [10.231, 6.259, 12.245], [5.819, 5.261, 15.808], [3.776, 6.235, 14.099], [6.36, 10.001, 14.098], [7.004, 5.204, 19.182], [0.552, 6.264, 16.681], [2.842, 2.949, 14.081], [1.683, 4.183, 14.432], [9.593, 4.849, 18.53], [6.87, 0.479, 15.684], [8.036, 1.4, 14.832], [1.891, 3.042, 17.221], [5.466, 3.799, 16.627], [0.313, 2.153, 17.275], [9.604, 5.379, 16.57]]}, "run_times": ["melt and quench of 2 cells with the learned potential PET-MAD, 64 runs (171 atoms): 2,789 to 5,677 s each on 4 vCPUs (AMD EPYC, Intel Xeon).", "r²SCAN relaxation, 128 runs (171 atoms): 146 to 1,477 s each on 16 vCPUs (AMD EPYC, Intel Xeon).", "HSE06 single point, 4 runs (171 atoms): 483 to 1,180 s each on 16 vCPUs (AMD EPYC, Intel Xeon)."]}